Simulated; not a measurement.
{"formula": "KScO2", "space_group": "R-3m", "property": "point defect", "of": {"defect": "interstitial O"}, "method": {"name": "r²SCAN supercell at one k-point, searched from several starting structures in PBEsol, corrected for its size, and set against HSE06's band edges", "program": "VASP 6.6.1, with our DFT code for the band edges and the permittivity, and pydefect 0.10.1 for the correction"}, "notes": ["Charges from +2 to −2 were calculated, in a supercell of 64 atoms whose images lie 9.6 Å apart. There, at one mean-value k-point, away from Γ, VASP relaxed 18 defect structures with PBEsol, and then, with r²SCAN, the best at each charge that the defect held. A relaxation stops, often at its first step in the second functional, once it is predicted to gain under 4 meV more in the first or 8 meV in the second, and that gain is counted. One that runs out of steps may have up to 50 meV left. The size correction (after Kumagai and Oba) uses a static permittivity of 8.4 to 19.0 by axis.", "The remaining notes are on the crystal's structure and ground state.", "The gap in r²SCAN is typically 20 to 30% too narrow, by our tests."], "caution": "Some of these results are doubtful; see the notes after them.", "structure": {"cell": {"a": 3.213, "c": 18.314}, "sites": [["K", "3a", 0, 0, 0], ["Sc", "3b", 0, 0, 0.5], ["O", "6c", 0, 0, 0.226]], "relaxed_in": "r²SCAN", "starting_structure": "a calculated one from the Materials Project"}, "values": {"host_band_gap_eV": 5.36, "stable_charges": [1, 0, -2], "further_charges_may_be_stable": true, "transition_levels": [{"charges": "+1/0", "above_valence_band_eV": 1.06, "below_conduction_band_eV": 4.31}, {"charges": "0/-2", "above_valence_band_eV": 3.31, "below_conduction_band_eV": 2.05}], "formation_energy_with_fermi_level_at_valence_band_top_eV": {"+2": 2.15, "+1": 1.78, "0": 2.84, "-1": 6.2, "-2": 9.46}, "formation_energy_with_fermi_level_in_mid_gap_eV": 2.84, "growth_for_these_energies": {"favours_the_defect": "most", "chemical_potentials_from_elements_at_0_K_eV": {"O": -1.1}, "in_equilibrium_with": ["O₂ gas at 1000 K and 1 bar"]}, "opposite_growth": {"chemical_potentials_from_elements_at_0_K_eV": {"O": -4.91}, "in_equilibrium_with": ["elemental K", "solid Sc₂O₃ from the Materials Project"], "adds_to_formation_energy_eV": 3.81}, "unpaired_electrons": {"+1": 1, "0": 0, "-2": 0}, "capture_of_a_carrier": {"charge_before": -2, "captures": "hole", "zero_phonon_line_eV": 3.26, "relaxation_energy_eV": 1.4, "mean_phonon_energy_meV": 50, "huang_rhys_factor": 27.9, "classical_barrier_to_nonradiative_capture_eV": 0.62, "emission_peak_if_radiative_eV": 1.86, "emission_width_at_300_K_eV": 0.72}}, "ground_state": {"method": "r²SCAN", "program": "our DFT code", "energy_above_hull_meV_per_atom": 0, "magnetic_order": "none"}, "notes_on_the_results": {"notes": ["Aligned by the mean electrostatic potential, HSE06's valence-band top lies 0.71 eV below r²SCAN's, and its conduction-band bottom 0.48 eV above r²SCAN's, whose gap is 4.18 eV with the supercell's settings. Unless it is said below, a deep level stays put while those edges move, so its depth changes by that edge's shift.", "The level (0/−2) takes more than one electron at once, but there the charge −1 lies 0.05 eV higher, so near that a negative U isn't shown.", "At a charge of −2, it has 1 Sc at 1.85 Å and 3 K at 2.28 Å. At a charge of 0, it has 1 O at 1.46 Å. At a charge of +1, with one unpaired electron and 56% of the atoms' spin on two O, it has 1 O at 1.41 Å.", "From its element at 0 K, whatever else that would form, it costs 1.10 eV less.", "At a charge of −2 the defect can capture a hole from the valence-band top, which frees 3.26 eV. The atoms then move, by 3.5 amu^½ Å in mass-weighted distance, and give 1.40 eV to phonons, so the emission peaks at 1.86 eV. Of that relaxation, 0.45 eV is the correction for the cell's size, mostly for the ions' polarisation beyond it. The motion and its forces are only those within the cell. By the forces that set off that motion, the phonons' mean energy is 50 meV, and so the Huang–Rhys factor is 28. That makes the band 0.62 eV wide at half its height in the cold, and 0.72 eV at 300 K. The two states' parabolas cross 0.62 eV up, which is the classical barrier to capture without light. Any error in HSE06's gap passes into these energies. This capture is at the level (−1/−2), 3.26 eV above the valence-band top and 2.11 eV below the conduction-band bottom. That isn't among the levels above, since the state at a charge of −1 misses being stable by 0.05 eV where it comes nearest. In that state, with one unpaired electron and 83% of the atoms' spin on two O, it has 1 Sc at 1.95 Å, 1 O at 2.03 Å and 3 K at 2.31 to 2.43 Å. Stiff modes rule the phonons' mean energy, so the Huang–Rhys factor is a lower bound. The hole is taken from its band's edge, though by this method it first traps itself in this crystal, by 0.43 eV, which would lower the zero-phonon line by as much. In our tests in GaN, this method's emission peaks were 0.15 to 0.9 eV too low.", "O₂ is taken as no richer than at 1000 K and 1 bar, and all else is at 0 K. With the Fermi level less than 0.63 eV below the conduction-band bottom its energy is below zero, so it would form until it had pushed the Fermi level back.", "At a charge of +2, where it isn't stable, the last carriers may be the band's own, which only so small a cell holds near the defect. Each charge's spin was chosen at a k-point that splits degenerate levels, and in PBEsol unless another came close there, so a higher one may be the true one. Only its likeliest places were calculated, so a lower one may have been missed. Only the nearest neighbours are listed, so longer bonds may be left out. HSE06 often makes so wide a gap too narrow, by a few tenths of an eV or, in the widest, by over 2 eV, so levels may lie further from one edge or both than is given, and one just inside the true gap may be missed. The edges' error also passes into the formation energies of charged states, and of those with a shallow or localised carrier."], "on_the_method": {"known_error": "This sort of defect wasn't checked systematically, but donors' levels deeper than 0.1 eV were 0.4 eV from measured ones on average, and anion vacancies' 0.6 eV; formation energies were 0.5 eV off for Schottky and Frenkel pairs, nearly all in halides, and a like calculation of neutral oxygen vacancies was 0.8 eV off."}}, "run_times": {"this_property": ["Our DFT code, r²SCAN single point (4 atoms, 196 k-points): 2 s on 4 vCPUs (AMD EPYC).", "Our DFT code, HSE06 single point with band energies (4 atoms, 100 k-points, bands at 4 k-points): 77 s on 16 vCPUs (Intel Xeon).", "Our DFT code, r²SCAN single point with band energies (4 atoms, 432 k-points, bands at 4 k-points): 4 s on 4 vCPUs (AMD EPYC).", "Our DFT code, r²SCAN DFPT Γ-point phonons, permittivity and Born charges with their ground state (4 atoms, 196 k-points, further k-points of its own for the field's response): 13 s on 4 vCPUs (AMD EPYC).", "pydefect, finite-size charge corrections, 19 runs: 2 to 3 s each on 4 vCPUs (AMD EPYC), summing to 45 s.", "Its runs, timed or not, include those on the perfect crystal, and any on an element, but not those behind its hull of competing phases."]}}